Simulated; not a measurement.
{"formula": "NaInTe2", "space_group": "I4/mcm", "property": "relaxed structure and ground state", "method": {"name": "r²SCAN", "program": "VASP 6.6.1", "in_general": "The crystal is relaxed with density functional theory in VASP, a plane-wave PAW code, using r²SCAN, a meta-GGA functional, with spin. DFT starts from a learned potential's guess (PET-MAD or PET-OMat) where that lies near the starting structure, and from the starting structure too where the guess goes far. A few collinear magnetic orders are tried wherever a moment survives, and the relaxation keeps the starting symmetry unless such an order lowers it. All this is at 0 K, for perfectly ordered crystals, without zero-point energy, spin–orbit coupling, a Hubbard U or long-range dispersion forces. VASP gives the energies, forces and stresses, and our own optimiser moves the atoms and the cell, with the stress corrected for the finite cutoff.", "caveats": ["Spin–orbit coupling, which is left out, may narrow this gap. In our tests on 257 tellurides, pooled over methods from PBE and r²SCAN to hybrids and G₀W₀, it took 0.2 eV off the gap in the median, and up to 0.6."]}, "structure": {"cell": {"a": 8.374, "c": 7.247}, "sites": [["Na", "4a", 0, 0, 0.25], ["In", "4b", 0, 0.5, 0.25], ["Te", "8h", 0.1832, 0.6832, 0]], "relaxed_in": "r²SCAN", "starting_structure": "a measured one from the Crystallography Open Database", "before_relaxation": {"space_group": "I4/mcm", "cell": {"a": 8.33, "c": 7.27}, "sites": [["Na", "4a", 0, 0, 0.25], ["In", "4b", 0, 0.5, 0.25], ["Te", "8h", 0.18, 0.68, 0]]}}, "values": {"volume_Å3_per_atom": 31.76, "density_g_per_cm3": 5.14, "formation_energy_eV_per_atom": -0.747, "cohesive_energy_eV_per_atom": 2.75, "band_gap_eV": 1.0, "least_direct_gap_eV": 1.15, "magnetic_order": "none"}, "measured": ["Measured at an unlisted temperature: a = 8.330 Å and c = 7.270 Å (Zeitschrift für Naturforschung B 27, 1308, 1972; COD 7222839). The relaxed volume is 0.7% larger. In the measured cell, the relaxed fractional coordinates put every atom within 0.04 Å of its measured place."], "notes_on_the_results": {"notes": ["Relaxed NaInTe₂: space group I4/mcm, 8 atoms in the primitive cell, 31.76 Å³ per atom, 5.14 g/cm³", "Neighbours: Na has 8 Te at 3.56 Å. In has 4 Te at 2.83 Å [InTe₄ tetrahedron, angles 100 to 114°]. Te has 2 In at 2.83 Å (80° apart) and 4 Na at 3.56 Å. The shortest Na–Na distance is 3.62 Å and In–In 3.62 Å.", "Formation energy: −0.747 eV per atom, from bcc Na (space group Im-3m), tetragonal In (space group I4/mmm) and trigonal Te (space group P3_121).", "Magnetism: no moments survive from a start with parallel spins.", "Band gap (r²SCAN): 1.00 eV, indirect, from a point near k = (0.22, 0.22, 0) to the zone-boundary point k = (1, 0, 0). The least direct gap is 1.15 eV, at the zone-boundary point k = (1, 0, 0). Spin–orbit coupling, which is left out, may narrow this gap. In our tests on 257 tellurides, pooled over methods from PBE and r²SCAN to hybrids and G₀W₀, it took 0.2 eV off the gap in the median, and up to 0.6. Here k is in the reciprocal axes of the conventional cell."]}, "run_times": {"this_calculation": ["VASP, r²SCAN single point (8 atoms, 3×3×3 k-mesh, spin-polarised, light settings): 2.3 min on 4 vCPUs (AMD EPYC).", "The learned potential PET-OMat, finite-difference Hessian to precondition DFT's relaxation, 2 runs (8 atoms): 7 to 11 s each on 4 vCPUs.", "VASP, r²SCAN relaxation, 2 runs (8 atoms): 4.3 min (72 k-points, 3 steps) and 5.0 min (3×3×3 k-mesh, 4 steps) on 16 vCPUs (AMD EPYC).", "VASP, r²SCAN single point with band energies (8 atoms, 32 k-points, bands at 56 k-points): 6.1 min on 4 vCPUs (AMD EPYC).", "Together these used 3.1 vCPU-hours."]}}